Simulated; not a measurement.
{"formula": "Fe3CoP4", "space_group": "Pm", "property": "Bader charges", "method": {"name": "r²SCAN, with Bader's analysis of the density", "program": "our DFT code", "known_error": "In our tests on over 100 crystals, our DFT code's and VASP's mean charges of an element differed by 0.01 e in the median, and by about 0.3 e at most, in perchlorates, where our DFT code's match a calculation with all the electrons."}, "notes": ["A Bader charge is not an oxidation state: in a salt it's usually smaller, and in an alloy it also counts how the atoms share the space.", "Our own script averages the atoms' charges, and gives any maximum of the density on a bond between two like atoms of a non-metal or metalloid to those atoms.", "Electrons between the atoms, as in an electride, count as an atom's unless the density has a maximum there.", "The remaining notes are on the crystal's structure and ground state.", "r²SCAN puts the magnetic metals Cr, Fe and Co too low in energy beside many of their compounds, so one that has been made can seem unstable, most of all where that element is among its competing phases.", "r²SCAN can give a metal moments that are too large, or that the real one lacks, and can choose the wrong order."], "caution": "The crystal's structure or ground state is in some doubt; see the notes after the results.", "structure": {"cell": {"a": 5.094, "b": 3.122, "c": 5.672, "beta": 90.28}, "sites": [["Fe", "1a", 0, 0, 0], ["Fe", "1a", 0.501, 0, 0.1019], ["Fe", "1b", 0.5001, 0.5, 0.5033], ["Co", "1b", -0.0012, 0.5, 0.5971], ["P", "1a", 0.3087, 0, 0.7299], ["P", "1a", 0.8117, 0, 0.3731], ["P", "1b", 0.1942, 0.5, 0.2282], ["P", "1b", 0.692, 0.5, 0.8715]], "relaxed_in": "r²SCAN", "starting_structure": "a calculated one from the Open Quantum Materials Database"}, "values": {"mean_charges_e": {"Fe": 0.41, "Co": 0.22, "P": -0.36}, "mean_basin_volumes_Å3": {"Fe": 9.3, "Co": 9.4, "P": 13.3}}, "ground_state": {"method": "r²SCAN", "program": "our DFT code", "energy_above_hull_meV_per_atom": 2, "magnetic_order": "ferrimagnetic", "kind_of_order_is_decided_in_this_method": false}, "notes_on_the_results": {"notes": ["The remaining notes are on the crystal's structure and ground state.", "The magnetic order is undecided, since the lowest states are too close to rank with confidence."]}, "run_times": {"this_property": ["Our DFT code, r²SCAN single point with Bader charges (8 atoms, 924 k-points, spin-polarised): 86 s on 16 vCPUs (AMD EPYC)."]}}